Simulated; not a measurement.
{"formula": "MgFeRhO4", "space_group": "P4_122", "property": "lattice thermal conductivity", "of": {"temperature_K": 300}, "method": {"name": "the phonons' Boltzmann equation with three-phonon, four-phonon and isotope scattering but none by spins, and wave-like tunnelling between branches, on forces from r²SCAN+U", "program": "The DFT code, phono3py 4.13 and FourPhonon 1.3, with our own scripts for the force constants", "known_error": "In our test of r²SCAN near 300 K on 44 crystals that are bonded in three dimensions, it lay typically 13% above single crystals' measured values and 50% above polycrystals', and one in ten was off by a factor of 2. None of those was a metal or a magnet, or held hydrogen."}, "notes": ["The conductivity is a mean over directions, for the perfect lattice as it is at 0 K, whether or not that survives to this temperature.", "The force constants were fitted to the forces in 50 randomly displaced supercells, with Born charges found by perturbation theory with PBEsol+U, on the crystal as relaxed in that, with a U of 3.5 eV on Fe.", "The forces are those of the antiferromagnetic state that was calculated, at 0 K. Heat that the spins carry is left out, and so is their scattering of phonons. That scattering would lower the lattice's part, above all where the spins are disordered. In our test at 300 K, MnF₂, MnO and MnTe, and NiO and Fe₂O₃ with a U, came out at 0.7 to 1.4 times their measured conductivities, but Cr₂O₃ at 3.4 times.", "The strongest bonds set the cubic forces' share, which says little of a loosely held atom.", "The carriers' medians are weighted by the heat that each mode carries, and that of the free path needn't be the product of the other two. These medians follow whichever modes still carry the heat, so more scattering can raise them.", "Branches are counted from the lowest at each wavevector.", "The phonons' mesh has 245 wavevectors, and a listed mode's share of the heat is that of all its equivalent wavevectors together. The modes nearest Γ also stand for the longer waves that the mesh misses, so their shares, and those of the lowest frequencies, depend on the mesh.", "Tunnelling between branches is in the conductivity, and is left out of the shares of the heat and of the medians.", "The crystal is taken as perfectly ordered, and any mixing of its elements on one kind of site, as in a solid solution, would usually lower the conductivity, and greatly if their masses differ widely.", "An element's sites are numbered in the order in which the structure lists them.", "The heat capacity and the diffusivity too are the vibrations' alone.", "Wavevectors q are in the reciprocal axes of the conventional cell.", "The remaining notes are on the crystal's structure and ground state.", "In our tests on oxides, the gap in r²SCAN with a U missed measured ones by 0.5 eV on average, and was about as often too wide as too narrow.", "r²SCAN+U can choose the wrong magnetic order, or give one to a crystal that really has none."], "values": {"conductivity_W_per_m_K": 34, "conductivity_by_axis_W_per_m_K": {"a": 33, "b": 33, "c": 35}, "isotopically_pure_conductivity_W_per_m_K": 34, "conductivity_in_100_nm_grains_W_per_m_K": 12, "conductivity_by_axis_within_one_100_nm_grain_W_per_m_K": {"a": 12, "b": 12, "c": 13}, "frequency_below_which_heat_is_carried_in_100_nm_grains_cm-1": {"50%": 104, "90%": 218}, "percent_of_heat_by_the_lowest_three_branches_in_100_nm_grains": 60, "lattice_thermal_diffusivity_mm2_per_s": 12, "isochoric_heat_capacity_MJ_per_m3_K": 2.87, "heat_carriers": {"median_free_path_nm": 190, "median_speed_km_per_s": 3.7, "median_lifetime_ps": 45, "percent_of_heat_capacity_that_carries_half_the_heat": 0.65}, "frequency_below_which_heat_is_carried_cm-1": {"50%": 71, "90%": 132}, "percent_of_heat_by_frequency_cm-1": {"0 to 40": 17, "40 to 60": 24, "60 to 80": 14, "80 to 100": 19, "100 to 120": 10, "120 to 140": 7, "140 to 160": 2, "160 to 180": 2, "180 to 200": 1, "over 200": 4}, "percent_of_heat_by_branch": {"1": 24, "2": 35, "3": 21, "4": 7, "5": 4, "6": 1, "7 to 84": 8}, "modes_that_carry_the_most_heat": [{"branch": 2, "at": "q = (1/7, 0, 0)", "equivalent_wavevectors": 4, "frequency_cm-1": 30, "speed_km_per_s": 3.7, "lifetime_ps": 360, "percent_of_heat": 6.3}, {"branch": 3, "at": "q = (1/7, 0, 0)", "equivalent_wavevectors": 4, "frequency_cm-1": 58, "speed_km_per_s": 7.0, "lifetime_ps": 94, "percent_of_heat": 5.9}, {"branch": 3, "at": "q = (1/7, 0, 1/5)", "equivalent_wavevectors": 8, "frequency_cm-1": 81, "speed_km_per_s": 7.0, "lifetime_ps": 45, "percent_of_heat": 4.6}, {"branch": 2, "at": "q = (1/7, 1/7, 1/5)", "equivalent_wavevectors": 8, "frequency_cm-1": 51, "speed_km_per_s": 3.7, "lifetime_ps": 130, "percent_of_heat": 3.3}, {"branch": 1, "at": "q = (1/7, 1/7, 0)", "equivalent_wavevectors": 4, "frequency_cm-1": 42, "speed_km_per_s": 3.7, "lifetime_ps": 220, "percent_of_heat": 3.2}, {"branch": 2, "at": "q = (0, 0, 1/5)", "equivalent_wavevectors": 2, "frequency_cm-1": 30, "speed_km_per_s": 3.7, "lifetime_ps": 370, "percent_of_heat": 3.2}, {"branch": 2, "at": "q = (1/7, 1/7, 0)", "equivalent_wavevectors": 4, "frequency_cm-1": 42, "speed_km_per_s": 3.7, "lifetime_ps": 210, "percent_of_heat": 3.2}, {"branch": 1, "at": "q = (0, 0, 1/5)", "equivalent_wavevectors": 2, "frequency_cm-1": 29, "speed_km_per_s": 3.7, "lifetime_ps": 340, "percent_of_heat": 2.9}], "heat_capacity_weighted_anharmonic_linewidth_percent_of_frequency": 0.55, "cubic_forces_at_classical_thermal_displacements_percent_of_harmonic": 16, "four_phonon_percent_of_heat_carrying_phonons_scattering": 3, "tunnelling_percent_of_conductivity": 1}, "structure": {"cell": {"a": 5.952, "c": 8.44}, "sites": [["Mg", "4a", 0, 0.2451, 0], ["Fe", "4c", 0.2516, 0.2516, 0.375], ["Rh", "4b", 0.5, 0.2453, 0], ["O", "8d", 0.0089, 0.2531, 0.7544], ["O", "8d", 0.2523, 0.4859, 0.9916]], "relaxed_in": "r²SCAN+U (U = 2.5 eV on Fe)", "starting_structure": "a calculated one from the Open Quantum Materials Database"}, "ground_state": {"method": "r²SCAN+U", "program": "dft", "energy_above_hull_meV_per_atom": 0, "magnetic_order": "antiferromagnetic"}, "notes_on_the_results": {"notes": ["The conductivity would be 3% higher without four-phonon scattering, and unchanged in the relaxation-time approximation.", "Our own correction for the longest sound waves, which phono3py's mesh samples poorly, gives 17% of the conductivity.", "The grains' walls are taken to scatter every phonon. The conductivity in grains includes 0.44 W/(m K) of tunnelling, which was calculated again with the walls' scattering added to the modes' widths. The values by axis within one grain include tunnelling.", "By the fitted force constants, the lowest optical mode at Γ is 125 cm⁻¹, moving the atoms mostly perpendicular to c, with 47% of its kinetic energy on Rh, 31% on Fe and 19% on O; and the lowest mode of the waves that double the cell, at Z, is 72 cm⁻¹, moving the atoms mostly perpendicular to c, with 42% of its kinetic energy on Rh, 25% on O (13% on O2 and 12% on O1) and 24% on Fe. A mode can be low because its atoms are heavy, so these shares needn't show which atom is held most loosely.", "A separate calculation of its harmonic spectrum, by frozen waves, found no imaginary mode at its own wavevectors."]}, "run_times": {"this_property": ["Drawing of randomly displaced supercells: 3 s on 4 vCPUs (Intel Xeon).", "r²SCAN+U single point, 54 runs (spin-polarised): from 15 s (84 atoms, 2×2×2 k-mesh) to 3.6 min (140 atoms, 12 k-points) on 16 vCPUs, summing to 55 min.", "PBEsol+U single point (28 atoms, 36 k-points, spin-polarised): 31 s on 4 vCPUs (Intel Xeon).", "PBEsol+U single point, 2 runs (28 atoms, spin-polarised): 23 s (150 k-points) and 36 s (256 k-points) on 16 vCPUs (Intel Xeon).", "PBEsol+U relaxation (28 atoms, 64 k-points, spin-polarised, 5 steps): 29 s on 16 vCPUs (Intel Xeon).", "PBEsol+U single point with band energies, 3 runs (28 atoms, 150 k-points, spin-polarised): from 33 s (bands at 7 k-points) to 67 s (bands at 103 k-points) on 16 vCPUs (Intel Xeon), summing to 2.3 min.", "PBEsol+U DFPT permittivity and Born charges with their ground state (28 atoms, 72 k-points, further k-points of its own for the field's response, spin-polarised): 56 s on 16 vCPUs (AMD EPYC).", "phono3py and FourPhonon, phonon Boltzmann transport with three-phonon scattering and randomly sampled four-phonon processes, after a fit of force constants to given forces (28 atoms, 245 three-phonon q-points): 3.8 min on 16 vCPUs (Intel Xeon).", "Together these used 17 vCPU-hours."]}}